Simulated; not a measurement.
{"formula": "CsYZnSe3", "space_group": "Cmcm", "property": "relaxed structure and ground state", "method": {"name": "revPBE+D3", "program": "dft", "in_general": "The crystal is relaxed with density functional theory in a plane-wave PAW code, using revPBE+D3, with spin. That is revPBE, a GGA functional, with the D3(BJ) correction for dispersion forces. DFT starts from a learned potential's guess (PET-MAD or PET-OMat) where that lies near the starting structure, and from the starting structure too where the guess goes far. A few collinear magnetic orders are tried wherever a moment survives, and the relaxation keeps the starting symmetry unless such an order lowers it. All this is at 0 K, for perfectly ordered crystals, without zero-point energy, spin–orbit coupling or a Hubbard U."}, "structure": {"cell": {"a": 4.093, "b": 15.875, "c": 10.815}, "sites": [["Cs", "4c", 0, 0.2578, 0.25], ["Y", "4a", 0, 0, 0], ["Zn", "4c", 0, 0.5394, 0.25], ["Se", "4c", 0, 0.9434, 0.25], ["Se", "8f", 0, 0.3805, 0.5567]], "relaxed_in": "revPBE+D3", "starting_structure": "a measured one from the Crystallography Open Database", "before_relaxation": {"space_group": "Cmcm", "cell": {"a": 4.141, "b": 15.814, "c": 10.928}, "sites": [["Cs", "4c", 0, 0.259, 0.25], ["Y", "4a", 0, 0, 0], ["Zn", "4c", 0, 0.5406, 0.25], ["Se", "4c", 0, 0.9456, 0.25], ["Se", "8f", 0, 0.3813, 0.5578]]}}, "values": {"volume_Å3_per_atom": 29.28, "density_g_per_cm3": 4.95, "formation_energy_eV_per_atom": -1.411, "band_gap_eV": 2.21, "least_direct_gap_eV": 2.21, "magnetic_order": "none"}, "measured": ["Measured at 153 K: a = 4.141 Å, b = 15.814 Å and c = 10.928 Å (Mitchell et al., Inorganic Chemistry, 2002; COD 4317677). The relaxed volume is 1.8% smaller. In the measured cell, the relaxed fractional coordinates put every atom within 0.04 Å of its measured place."], "notes_on_the_results": {"notes": ["Relaxed CsYZnSe₃: space group Cmcm, 12 atoms in the primitive cell, 29.28 Å³ per atom, 4.95 g/cm³", "Neighbours: Cs has 8 Se (2 at 3.59, 4 at 3.66 and 2 at 3.85 Å). Y has 6 Se (2 at 2.85 and 4 at 2.86 Å) [YSe₆ octahedron]. Zn has 4 Se (2 at 2.45 and 2 at 2.55 Å) [ZnSe₄ tetrahedron, angles 107 to 117°]. Se1 has 2 Zn at 2.55 Å (107° apart), 2 Y at 2.85 Å and 2 Cs at 3.59 Å. Se2 has 1 Zn at 2.45 Å, 2 Y at 2.86 Å and 3 Cs (2 at 3.66 and 1 at 3.85 Å). The shortest Y–Zn distance is 3.45 Å.", "Formation energy: −1.411 eV per atom, from bcc Cs (space group Im-3m), hcp Y (space group P6_3/mmc), hcp Zn (space group P6_3/mmc) and trigonal Se (space group P3_121).", "Magnetism: no moments survive from a start with parallel spins.", "Band gap (revPBE+D3): 2.21 eV, direct, at Γ. The conduction bands are as low at the zone-boundary point k = (0, 1, 0), to within 0.01 eV. Here k is in the reciprocal axes of the conventional cell."]}, "run_times": {"this_calculation": ["revPBE+D3 single point, 2 runs (12 atoms): 8 s (120 k-points) and 12 s (48 k-points, spin-polarised) on 4 vCPUs (AMD EPYC).", "revPBE+D3 relaxation (12 atoms, 48 k-points, 6 steps): 24 s on 4 vCPUs (Intel Xeon).", "revPBE+D3 single point with band energies, 2 runs (12 atoms, 48 k-points): 9 s (bands at 8 k-points) and 17 s (bands at 49 k-points) on 4 vCPUs (Intel Xeon).", "s-dftd3, D3 dispersion energies at several volumes (12 atoms): 1 s on 4 vCPUs (AMD EPYC).", "Together these used 4.7 vCPU-minutes."]}}